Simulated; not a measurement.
{"formula": "CeTaO4", "space_group": "I4_1/a", "property": "magnetic ordering temperature, exchange couplings and magnons", "method": {"name": "r²SCAN+U (U = 1 eV on Ce) fit to collinear orders' energies, with a classical Monte Carlo", "program": "The DFT code and UppASD 6.0.2", "known_error": "Our tests had too few crystals with such spins to give its error."}, "notes": ["These values belong to the calculated collinear order, which may well not be the real one, and another order would have others.", "The couplings are from the energies of collinear orders, with the relaxed crystal held. 12 runs were made, in cells of up to 24 atoms. The k-meshes have 30 to 75 points.", "The Curie–Weiss temperature is much rougher than an ordering temperature, and can have the wrong sign where couplings compete.", "With the same couplings, quantum spins S would have mean-field and Curie–Weiss temperatures (S + 1)/S times as large as these classical ones.", "With a U the couplings and magnons may still be too strong. Classical spins order too low, which can hide that in the temperature.", "The remaining notes are on the crystal's structure and ground state.", "In our tests on UO₂, CeO₂ and CeF₃, the gap in r²SCAN+U was about 1 to 3 eV too narrow (against the measured gaps in Chen and Kaltsoyannis, J. Phys. Chem. C 126, 11426, 2022; Lukens et al., Chemical Science, 2023; and Itoh et al., Journal of Luminescence, 2009).", "r²SCAN+U can choose the wrong magnetic order, or give one to a crystal that really has none."], "caution": "The crystal's structure or ground state is in some doubt; see the notes after the results.", "structure": {"origin_choice": 2, "cell": {"a": 5.375, "c": 11.498}, "sites": [["Ce", "4a", 0, 0.25, 0.125], ["Ta", "4b", 0, 0.25, 0.625], ["O", "16f", 0.1657, 0.0071, 0.712]], "relaxed_in": "r²SCAN+U (U = 1 eV on Ce)", "starting_structure": "a calculated one from the Open Quantum Materials Database"}, "values": {"curie_temperature_K": null}, "ground_state": {"method": "r²SCAN+U", "program": "dft", "energy_above_hull_meV_per_atom": 17, "magnetic_order": "ferromagnetic", "kind_of_order_is_decided_in_this_method": false}, "notes_on_the_results": {"notes": ["Because of the f moments of Ce, none of the figures below is given as a value.", "They are fitted to E = −Σ J e·e over pairs of unit vectors, so a positive J favours parallel spins. There are 5 couplings, out to 7.6 Å, which take in those of longer bonds. Of the couplings, 1 is too small to tell from none, and taken as none. The fit has no separate term for one bond within that reach, at 6.66 Å, so its coupling is either missing or taken in by others. The fit misses the energies by 0.00 meV per spin, where those energies span 0.37 meV per spin. The spins are Ce 1.0 μB, by the orders' net moments. Spin–orbit coupling is left out, and the functional describes the f moments of Ce badly, so what follows may be far from the truth.", "The chief couplings in meV, each with the first atom's number of such neighbours: Ce–Ce +0.10 (4 at 3.94 Å), −0.01 (4 at 5.37 Å), −0.01 (4 at 6.66 Å), 0.00 (8 at 6.89 Å).", "All of one atom's couplings add up to: Ce +0.32 meV.", "In the model this order is stable against every small turn, so no spiral, canting or other order lies lower.", "In a classical Monte Carlo (UppASD) it orders at 0.57 K, against 1.3 K in mean field. The Curie–Weiss temperature is +1.3 K for these classical spins.", "Magnons, by UppASD's linear spin-wave theory without anisotropy: their band is 1.5 meV wide, and the stiffness D of ħω = Dq² is 0.34 meV Å², the geometric mean of three principal values that run from 0.11 to 3.3. That is an exchange stiffness A of 0.00 pJ/m.", "The remaining notes are on the crystal's structure and ground state.", "The crystal lies 17 meV per atom above another structure of this formula, a measured one (COD 9009752) in space group P2_1/c.", "The magnetic order is undecided, since the lowest states are too close to rank with confidence.", "The gap depends on the order: in r²SCAN+U and on the same k-points, another state, with opposed spins and no net moment, has a gap that is 0.07 eV wider."]}, "run_times": {"this_property": ["r²SCAN+U single point, 4 runs (spin-polarised): from 13 s (12 atoms, 75 k-points) to 44 s (24 atoms, 36 k-points) on 4 vCPUs (AMD EPYC), summing to 1.9 min.", "r²SCAN+U single point, 8 runs (24 atoms, spin-polarised): from 10 s to 88 s (both of those: 36 k-points) on 16 vCPUs, summing to 5.4 min.", "UppASD, classical Heisenberg Monte Carlo temperature scan with the model's ground state and spin waves (2 spins and 20 couplings per cell, supercells of some thousands of spins): 15 s on 16 vCPUs (Intel Xeon).", "Together these used 97 vCPU-minutes."]}}